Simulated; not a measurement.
{"series": "Selective deposition: a molecule's loss from a layer of Hacac [acetylacetone (enol)] on bare TiN(100), by each co-reactant", "what_changes": "the co-reactant", "about": "These values are gathered from the members' own records, and the series may have further members that aren't given here. A pair of members is compared in the methods that have both. The methods disagree on it if two put it in opposite orders, each by more than any stated margin, and it's otherwise too close to tell if one is within that margin. Signs are counted likewise. A percentage is null where the mean size is within the margin. Agreement between methods doesn't show that they're right.", "quantities": [{"quantity": "the fastest reaction's effective free-energy barrier G at 250 °C and 10 Pa, in eV, such that its rate for a site is (kT/h) exp(−G/kT)", "methods_and_checks": ["Each member is the first loss from one small, full layer, of a molecule from its better-held half (or of the nearest pairs, for a disulfide). A molecule's going back as it came is left out of the losses by heat. Which sorts were searched depends on what lies near those molecules, such as a proton of the face's, so a difference between members may be their packings' doing. A lower path, or another reaction altogether, may exist. Plane-wave PAW DFT on slabs in the DFT code. Learned potentials proposed the structures, r²SCAN+rVV10 converged them, and any other method is a single point on those. Energies have no zero-point terms. The fastest of the searched reactions is taken for each member, by transition-state theory at 250 °C and 10 Pa, so its sort can change along the series. No rate can exceed the gas's collisions with a site. A star marks what is bound to the surface, and an amorphous face is one small patch, whose sites may not be typical. A product can fall back until its by-product leaves, or until a further step uses it up, which is assumed to take a second. An H atom that splits off an arriving molecule on a metal is assumed not to return. This method's transition states missed our check against measurements: r²SCAN+rVV10 put 18 of 19, mostly of small molecules on silicon and metals, lower against the gas than experiments do, and was off by 0.38 eV on average (76% of their mean size, or 3.7 decades in a rate at 250 °C), and rev-vdW-DF2 by 0.30 eV (59%). A second check judged r²SCAN+rVV10's mean errors by pass marks that we fixed beforehand. Its measurements are mostly of small molecules, and its desorptions mostly of weakly bound ones, near 200 K. The 55 free-energy barriers to desorption from metals were 22% off, mostly too high, which passes, but is no better than guessing one value for all (rev-vdW-DF2 was 30% off, mostly too low, and misses). Without Au and Ag r²SCAN+rVV10's error is 32%, which would miss. The 31 on bare oxides and graphite were 18% off, which passes (rev-vdW-DF2 was 29% off, and misses). The 20 prefactors of desorption were 1.5 decades off, mostly too high, which only just passes, but is no better than guessing one value for all. The 16 free-energy barriers to a first reaction on metals were 26% off, mostly too low, which misses (rev-vdW-DF2 was 26% off, mostly too low, and misses). The 14 free-energy barriers to a layer's decomposition on metals were 51% off, mostly too high, which misses, and is no better than guessing one value for all (rev-vdW-DF2 was 50% off, and misses). The worst was four times too high, in a perfect layer that left its fragments no free site, and 3 more layers gave no value. The 10 chances that a precursor reacts at a collision were 4.2 decades off, too high in 8, which misses, and is no better than guessing one value for all (rev-vdW-DF2 was 4.0 decades off, too high in 8, and misses). About half of those references are our estimates from the dose that saturates a face, whereas the calculation is for its best site. The 12 chances that H₂ or CH₄ reacts at a collision with a metal were 1.6 decades off, too high in 12, which passes (rev-vdW-DF2 was 1.0 decades off, too high in 10, and passes). The 43 full layers' densities were 27% off, which misses. On metals the outcome was right for 42 of 43 molecules that react on heating, and 18 of 27 that leave whole, which misses. Another 5 of its slowest cases hadn't ended. No rate was checked for a precursor of Mo, Ru or Hf, on a native oxide, or for any precursor on a layer. These are calculated steps on ideal slabs, and no forecast of whether or where a film grows, even where the methods agree. A rule that we built on such steps called 22 of 50 published cases of selective deposition rightly (44%), where always saying “no selectivity” gets 25."], "members": [{"member": "H₂ [hydrogen]", "note": "C₅H₇O₂* + H₂ → Hacac + H*. In r²SCAN+rVV10 its products lie 1.25 eV above that top, which can matter more to its rate. In r²SCAN+rVV10 that rate is 10^-12.6 s⁻¹. Its cell is the wider one.", "r²SCAN+rVV10": 2.66, "rev-vdW-DF2": 2.42, "optB88-vdW": 2.68}, {"member": "H₂O [water]", "note": "C₅H₇O₂* + H₂O → Hacac + OH*. The path rises to its products with no saddle. In r²SCAN+rVV10 that rate is 10^-1.4 s⁻¹. Its cell is the wider one.", "r²SCAN+rVV10": 1.49, "rev-vdW-DF2": 1.25, "optB88-vdW": 1.5}], "agreement": {"margin": 0.05, "all methods": {"on_each_member's_sign": {"agree": 2, "disagree": 0}, "on_each_pair's_order": {"agree": 1, "disagree": 0}}, "rev-vdW-DF2 against r²SCAN+rVV10": {"on_each_member's_sign": {"agree": 2, "disagree": 0}, "on_each_pair's_order": {"agree": 1, "disagree": 0}, "mean_difference": -0.24, "mean_absolute_difference_as_percent_of_the_mean_size": 11.6, "mean_absolute_difference_in_changes_between_members_as_percent_of_their_mean_size": 0.0}, "optB88-vdW against r²SCAN+rVV10": {"on_each_member's_sign": {"agree": 2, "disagree": 0}, "on_each_pair's_order": {"agree": 1, "disagree": 0}, "mean_difference": 0.015, "mean_absolute_difference_as_percent_of_the_mean_size": 0.7, "mean_absolute_difference_in_changes_between_members_as_percent_of_their_mean_size": 0.9}}}]}